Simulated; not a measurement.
{"formula": "Ti2NbBi", "space_group": "P4/mmm", "property": "Bader charges", "method": {"name": "r²SCAN, with Bader's analysis of the density", "program": "our DFT code", "known_error": "In our tests on over 100 crystals, our DFT code's and VASP's mean charges of an element differed by 0.01 e in the median, and by about 0.3 e at most, in perchlorates, where our DFT code's match a calculation with all the electrons."}, "notes": ["A Bader charge is not an oxidation state: in a salt it's usually smaller, and in an alloy it also counts how the atoms share the space.", "Our own script averages the atoms' charges, and gives any maximum of the density on a bond between two like atoms of a non-metal or metalloid to those atoms.", "Electrons between the atoms, as in an electride, count as an atom's unless the density has a maximum there.", "The values leave out spin–orbit coupling."], "values": {"mean_charges_e": {"Ti": 0.8, "Nb": -0.45, "Bi": -1.16}, "mean_basin_volumes_Å3": {"Ti": 13.2, "Nb": 21.7, "Bi": 27.7}}, "structure": {"cell": {"a": 3.524, "c": 6.101}, "sites": [["Ti", "2g", 0, 0, 0.2335], ["Nb", "1c", 0.5, 0.5, 0], ["Bi", "1d", 0.5, 0.5, 0.5]], "relaxed_in": "r²SCAN", "starting_structure": "a calculated one from the Open Quantum Materials Database"}, "ground_state": {"method": "r²SCAN", "program": "our DFT code", "energy_above_hull_meV_per_atom": 19, "magnetic_order": "none"}, "run_times": {"this_property": ["Our DFT code, r²SCAN single point with Bader charges (4 atoms, 2,744 k-points): 19 s on 4 vCPUs (AMD EPYC)."]}}